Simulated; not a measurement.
{"formula": "LaHfSbO6", "space_group": "P-31c", "property": "band gap", "method": {"name": "HSE06, without phonons or spin–orbit coupling, but for the values that name the coupling", "program": "dft", "known_error": "In our tests on crystals other than halides to which it gave 4 to 6 eV, HSE06 missed 14 measured band gaps by 0.4 eV on average, nearly always too narrow, and 28 edges of absorption by as much, either way."}, "notes": ["The change that spin–orbit coupling makes to the gap is from HSE06 made self-consistent with it."], "values": {"band_gap_eV": 5.45, "gap_type": "indirect", "valence_top_at": "M", "conduction_bottom_at": "Γ", "least_direct_gap_eV": 5.58, "least_direct_gap_at": "Γ", "band_gap_with_spin_orbit_eV": 5.45, "least_direct_gap_with_spin_orbit_eV": 5.54}, "structure": {"cell": {"a": 5.396, "c": 10.295}, "sites": [["La", "2b", 0, 0, 0], ["Hf", "2c", "1/3", "2/3", 0.25], ["Sb", "2d", "2/3", "1/3", 0.25], ["O", "12i", 0.0134, 0.3751, 0.6424]], "relaxed_in": "r²SCAN", "starting_structure": "a calculated one from the Alexandria database"}, "ground_state": {"method": "r²SCAN", "program": "dft", "energy_above_hull_meV_per_atom": 36, "band_gap_eV": 4.36, "band_gap_with_spin_orbit_eV": 4.36, "magnetic_order": "none"}, "run_times": {"this_property": ["HSE06 single point with band energies, 2 runs (18 atoms, bands at 1 k-point): 13 s (18 k-points) and 17 s (32 k-points) on 16 vCPUs (AMD EPYC).", "HSE06+SOC single point with band energies (18 atoms, 18 k-points, bands at 1 k-point): 57 s on 32 vCPUs (AMD EPYC).", "Together these used 38 vCPU-minutes."]}}